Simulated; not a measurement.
{"formula": "CsNa2Fe3(P2O7)2Cl", "space_group": "C2/c", "property": "relaxed structure and formation energy", "method": {"name": "r²SCAN+U (U = 2.5 eV on Fe)", "program": "dft", "known_error": "On oxides and halides with a U in our tests, it missed measured formation enthalpies by 0.03 eV per atom and volumes by 1% on average. Its competing phases and elements may have used any of our builds. Put on one zero, their energies agreed within 0.13 meV per atom in nine of ten, but about one magnetic run in fifty ended in another state."}, "notes": ["A learned potential took the relaxation's first steps, and DFT finished it. No distortion of lower symmetry was looked for, except any that an order of spins or orbitals brings, so the crystal may be unstable against one.", "The hull is built from a list of measured and predicted phases of these elements, in the same method. Most of those were relaxed by a learned potential and then loosely by DFT, which in a few left the potential's cell as it was.", "The energies of the metals with a U, and of O₂, F₂ and Cl₂, each have a shift that is fitted to measured formation enthalpies.", "A label such as Fe1 counts that element's sites, in the structure's order.", "Our list of phases has no other structure of this formula, so none was compared.", "Its gap is called direct or indirect in the zone of the magnetic cell, which is twice as large as the crystal's primitive cell and folds its bands.", "In our tests on oxides, the gap in r²SCAN with a U missed measured ones by 0.5 eV on average, and was about as often too wide as too narrow.", "r²SCAN+U can choose the wrong magnetic order, or give one to a crystal that really has none."], "caution": "Some of these results are doubtful; see the notes after them.", "structure": {"cell": {"a": 20.914, "b": 5.235, "c": 13.769, "beta": 118.62}, "sites": [["Cs", "4a", 0, 0, 0], ["Na", "8f", 0.221, 0.0349, 0.1517], ["Fe", "4e", 0, 0.5625, 0.25], ["Fe", "8f", 0.1543, 0.0111, 0.8432], ["P", "8f", 0.12, 0.4863, 0.6748], ["P", "8f", 0.1587, 0.4761, 0.4928], ["O", "8f", 0.0416, 0.4966, 0.6519], ["O", "8f", 0.1081, 0.4762, 0.0509], ["O", "8f", 0.119, 0.3714, 0.8859], ["O", "8f", 0.158, 0.1885, 0.4738], ["O", "8f", 0.155, 0.7754, 0.214], ["O", "8f", 0.1685, 0.2979, 0.2457], ["O", "8f", 0.2324, 0.4187, 0.0734], ["Cl", "4e", 0, 0.0375, 0.25]], "relaxed_in": "r²SCAN+U (U = 2.5 eV on Fe)", "before_relaxation": {"source": "a measured one from the Crystallography Open Database", "space_group": "C2/c", "cell": {"a": 20.884, "b": 5.228, "c": 13.76, "beta": 118.44}, "sites": [["Cs", "4a", 0, 0, 0], ["Na", "8f", 0.2211, 0.0301, 0.1508], ["Fe", "4e", 0, 0.5621, 0.25], ["Fe", "8f", 0.1548, 0.0119, 0.8438], ["P", "8f", 0.1197, 0.4898, 0.675], ["P", "8f", 0.1584, 0.4787, 0.4932], ["O", "8f", 0.0416, 0.4934, 0.6523], ["O", "8f", 0.1082, 0.4699, 0.0518], ["O", "8f", 0.1194, 0.3665, 0.8873], ["O", "8f", 0.1565, 0.1921, 0.4733], ["O", "8f", 0.1567, 0.7678, 0.2151], ["O", "8f", 0.1663, 0.2913, 0.2454], ["O", "8f", 0.2323, 0.4208, 0.0731], ["Cl", "4e", 0, 0.0383, 0.25]]}}, "values": {"formation_energy_eV_per_atom": -2.317, "energy_above_hull_meV_per_atom": 0, "band_gap_eV": 3.56, "gap_is_direct": true, "least_direct_gap_eV": 3.56, "density_g_per_cm3": 3.66, "volume_Å3_per_atom": 13.23, "magnetic_order": "antiferromagnetic", "kind_of_order_is_decided_in_this_method": true, "net_moment_μB_per_formula_unit": 0.0, "dimensions_of_bonding": 3, "is_polar": false, "nearest_neighbours_Å": {"P–O": 1.51, "Fe–O": 1.95, "Na–O": 2.35, "Fe–Cl": 2.49, "Cs–O": 3.19}, "neighbours": {"Cs": "12 O at 3.19 to 3.63 Å and 2 Cl at 3.45 Å [2 more O at 3.86 Å]", "Na": "6 O at 2.35 to 2.67 Å [distorted NaO₆ trigonal prism; 1 more O at 3.11 Å]", "Fe1": "4 O (2 at 1.95 and 2 at 2.31 Å, the nearest two 162° apart) and 2 Cl at 2.49 and 2.75 Å [FeO₄Cl₂ octahedron, uneven bonds, angles 81 to 99°]", "Fe2": "5 O (1 at 2.05, 2 at 2.11 and 2 at 2.21 Å) and 1 Cl at 2.86 Å [FeO₅Cl octahedron, angles 75 to 102°]", "P1 and P2": "4 O at 1.51 to 1.62 Å", "O1": "1 P at 1.51 Å, 1 Fe at 1.95 Å (P–O–Fe 130°) and 2 Cs at 3.19 and 3.21 Å", "O2": "2 P at 1.61 and 1.62 Å (134° apart) and 2 Cs at 3.21 and 3.41 Å", "O3": "1 P at 1.52 Å and 2 Fe at 2.21 and 2.31 Å", "O4": "1 P at 1.53 Å, 1 Fe at 2.05 Å (P–O–Fe 130°), 1 Na at 2.45 Å and 1 Cs at 3.63 Å", "O5": "1 P at 1.53 Å, 1 Fe at 2.11 Å (P–O–Fe 125°), 2 Na at 2.37 and 2.67 Å and 1 Cs at 3.38 Å", "O6": "1 P at 1.52 Å, 1 Fe at 2.21 Å and 2 Na at 2.40 and 2.48 Å", "O7": "1 P at 1.51 Å, 1 Fe at 2.11 Å and 1 Na at 2.35 Å", "Cl": "4 Fe (1 at 2.49, 1 at 2.75 and 2 at 2.86 Å) and 2 Cs at 3.45 Å"}, "shortest_distances_of_other_pairs_Å": {"Na–Fe": 3.5, "Na–Na": 3.54, "Cs–P": 3.58, "Fe–Fe": 3.62}, "lowest_mixture_of_other_formulas": [{"formula": "Fe2P2O7", "space_group": "P2_1/c", "share_of_atoms": 0.44, "formation_energy_eV_per_atom": -2.231, "structure_is_from": "the Materials Project"}, {"formula": "NaFePO4", "space_group": "Pnma", "share_of_atoms": 0.28, "formation_energy_eV_per_atom": -2.311, "structure_is_from": "the Materials Project"}, {"formula": "NaPO3", "space_group": "P-1", "share_of_atoms": 0.2, "formation_energy_eV_per_atom": -2.496, "structure_is_from": "the Materials Project"}, {"formula": "CsCl", "space_group": "Pm-3m", "share_of_atoms": 0.08, "formation_energy_eV_per_atom": -2.236, "structure_is_from": "the Materials Project"}], "energy_above_that_mixture_meV_per_atom": -10}, "measured": ["Measured at an unlisted temperature: a = 20.884 Å, b = 5.228 Å, c = 13.760 Å and β = 118.44° (Gao et al., Inorganic Chemistry, 2014; COD 4341741). The relaxed volume is 0.2% larger. In the measured cell, the relaxed fractional coordinates put every atom within 0.06 Å of its measured place.", "Measured: volume 13.21 Å³/atom (273 K, diffraction)."], "notes_on_the_results": {"notes": ["Through its 6 O, Na shares edges with 2 Na, 2 Fe and 1 P, and corners with 2 Fe and 4 P. Through its 4 O and 2 Cl, Fe1 shares edges with 2 Fe, and corners with 4 Fe (Fe–Cl–Fe 95 to 180°) and 4 P. Through its 5 O and 1 Cl, Fe2 shares edges with 2 Na and 1 Fe, and corners with 2 Na, 2 Fe (Fe–Cl–Fe 95 to 170°) and 5 P. Through its 4 O, P1 shares an edge with 1 Na, and corners with 2 Na, 3 Fe and 1 P (P–O–P 134°). Through its 4 O, P2 shares corners with 2 Na, 4 Fe and 1 P (P–O–P 134°). That count leaves out Cs.", "The formation energy is relative to bcc Cs, bcc Na, Fe's fitted energy, black P (measured enthalpies usually start from red P or else from white P, which lies higher), O₂'s fitted energy and Cl₂'s fitted energy.", "The relaxed crystal is itself among the listed phases, one from the Materials Project, and the Materials Project or the COD lists a sample in its space group.", "Occupations of the d shells' natural orbitals, out of 1 for each spin, with U = 2.5 eV on Fe: Fe1, majority 1.00 × 4, 0.98 and minority 0.99, 0.13, 0.06, 0.05, 0.03; Fe2, majority 1.00 × 3, 0.99 × 2 and minority 0.99, 0.11, 0.06, 0.03, 0.02.", "The electrons with a U may settle in several states, and this is the lowest that a search found in this cell."]}, "run_times": {"relaxation_and_ground_state": ["The learned potential PET-OMat, first guess at the structure, which DFT may not use (50 atoms): 19 s on 4 vCPUs (AMD EPYC).", "r²SCAN+U single point, 36 runs: from 10 s (50 atoms, 24 k-points, light settings) to 4.4 min (100 atoms, 40 k-points, spin-polarised) on 16 vCPUs, summing to 27 min.", "r²SCAN+U search for the lowest filling of the orbitals, 2 runs (spin-polarised, light settings): 2.4 min (100 atoms, 4 k-points) and 3.2 min (50 atoms, 9 k-points) on 16 vCPUs (AMD EPYC).", "r²SCAN+U relaxation (50 atoms, 24 k-points, spin-polarised, 8 steps): 70 s on 16 vCPUs (AMD EPYC).", "r²SCAN+U single point with band energies, 2 runs (100 atoms, 40 k-points, spin-polarised): 7.7 min (bands at 22 k-points) and 10 min (bands at 52 k-points) on 16 vCPUs (AMD EPYC).", "Together these used 14 vCPU-hours."]}}